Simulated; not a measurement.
{"formula": "KPu4Cl12", "space_group": "Im-3", "property": "Bader charges", "method": {"name": "r²SCAN+U (U = 1 eV on Pu), with Bader's analysis of the density", "program": "our DFT code", "known_error": "In our tests on over 100 crystals, our DFT code's and VASP's mean charges of an element differed by 0.01 e in the median, and by about 0.3 e at most, in perchlorates, where our DFT code's match a calculation with all the electrons."}, "notes": ["A Bader charge is not an oxidation state: in a salt it's usually smaller, and in an alloy it also counts how the atoms share the space.", "Our own script averages the atoms' charges, and gives any maximum of the density on a bond between two like atoms of a non-metal or metalloid to those atoms.", "Electrons between the atoms, as in an electride, count as an atom's unless the density has a maximum there.", "The values leave out spin–orbit coupling.", "The remaining notes are on the crystal's structure and ground state.", "r²SCAN+U can choose the wrong magnetic order, or give one to a crystal that really has none."], "caution": "The crystal's structure or ground state is in some doubt; see the notes after the results.", "values": {"mean_charges_e": {"K": 0.9, "Pu": 1.98, "Cl": -0.74}, "mean_basin_volumes_Å3": {"K": 22.8, "Pu": 21.6, "Cl": 34.7}}, "structure": {"cell": {"a": 10.479}, "sites": [["K", "2a", 0, 0, 0], ["Pu", "8c", 0.25, 0.25, 0.25], ["Cl", "24g", 0, 0.1759, 0.291]], "relaxed_in": "r²SCAN+U (U = 1 eV on Pu)", "starting_structure": "a calculated one from the Alexandria database"}, "ground_state": {"method": "r²SCAN+U", "program": "our DFT code", "energy_above_hull_meV_per_atom": 63, "magnetic_order": "ferromagnetic", "kind_of_order_is_decided_in_this_method": false}, "notes_on_the_results": {"notes": ["The basins leave out 9% of the cell, where the density is under 0.001 electrons per bohr³.", "The remaining notes are on the crystal's structure and ground state.", "The ground state's moments on plutonium are the spins alone, without the orbital moments that spin–orbit coupling brings. The real moments on plutonium, and their order, may be quite different, or they may vanish.", "The magnetic order is undecided, since the lowest states are too close to rank with confidence.", "An order of the f orbitals strains the crystal by up to 0.3% and shifts atoms by up to 0.01 Å, which is averaged out in the structure that is given.", "The ground state's Fermi level lies less than 0.1 eV above a gap of about 1.3 eV, with 1 electron between them for every 17 atoms.", "The crystal comes out as a metal with its U, which suits insulators: a U favours moments, and an order of charges or orbitals that would open a gap can be missed."]}, "run_times": {"this_property": ["Our DFT code, r²SCAN+U single point with Bader charges (17 atoms, 192 k-points, spin-polarised): 3.4 min on 16 vCPUs (Intel Xeon)."]}}